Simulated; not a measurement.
{"formula": "Na2CdCl4", "space_group": "Pbam", "property": "band gap under pressure", "method": {"name": "r²SCAN, from cells of slightly less and more volume with the shape and atoms relaxed, at 0 K", "program": "dft", "known_error": "In our tests of r²SCAN on nine mostly stiff crystals without moments, the gap's dE/d ln V was on average 1.0 eV from the measured one and its dE/dP 7 meV per GPa, though a soft crystal's error per GPa can be many times that."}, "notes": ["The remaining notes are on the crystal's structure and ground state.", "The gap of a halide in r²SCAN is typically 25 to 35% too narrow, by our tests."], "caution": "The crystal's structure or ground state is in some doubt; see the notes after the results.", "values": {"gap_slope_with_pressure_meV_per_GPa": 44.5, "gap_slope_with_log_volume_eV": -1.27, "least_direct_gap_slope_with_log_volume_eV": -1.26, "hydrostatic_bulk_modulus_GPa": 28.6}, "structure": {"cell": {"a": 7.002, "b": 11.986, "c": 3.928}, "sites": [["Na", "4g", 0.0877, 0.3178, 0], ["Cd", "2b", 0, 0, 0.5], ["Cl", "4g", 0.2478, 0.0434, 0], ["Cl", "4h", 0.1254, 0.7964, 0.5]], "relaxed_in": "r²SCAN", "starting_structure": "a calculated one from the Materials Project"}, "ground_state": {"method": "r²SCAN", "program": "dft", "energy_above_hull_meV_per_atom": 5, "band_gap_eV": 4.39, "magnetic_order": "none"}, "notes_on_the_results": {"notes": ["With 2% less and more volume (steps of 0.02 in ln V), and the shape and atoms relaxed, the pressure changes by +0.60 and −0.54 GPa, which is a bulk modulus of 28.6 GPa. Each 1% of volume changes a by 0.28%, b by 0.44% and c by 0.28%.", "The r²SCAN gap changes by +26 meV when squeezed and by −24 meV when stretched, so dE/d ln V is −1.27 eV and dE/dP is 44.5 meV per GPa.", "The least direct gap changes by +26 meV when squeezed and by −24 meV when stretched, so its dE/d ln V is −1.26 eV and its dE/dP is 44.0 meV per GPa.", "The remaining notes are on the crystal's structure and ground state.", "Learned potentials relaxed some other structures of this formula and put them higher, and DFT didn't calculate them, so one may still be lower."]}, "run_times": {"this_property": ["r²SCAN relaxation in a fixed cell, 6 runs (14 atoms, 112 k-points): from 9 s (1 step) to 21 s (4 steps) on 16 vCPUs (AMD EPYC), summing to 86 s.", "r²SCAN single point with band energies, 3 runs (14 atoms, bands at 41 k-points): from 15 s (30 k-points) to 15 s (24 k-points) on 4 vCPUs (AMD EPYC), summing to 45 s.", "Together these used 26 vCPU-minutes."]}}